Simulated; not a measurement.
{"formula": "Zn2MnPN4", "space_group": "I-42m", "property": "magnetic ground state among collinear orders", "method": {"name": "r²SCAN", "program": "dft", "known_error": "On insulators without a U in our tests, it told rightly whether a magnet has a net moment or is an antiferromagnet in 124 of 135, missed measured ordered moments by 0.4 μB on average, and gave an order to 9 of 22 that really have none. Its competing phases and elements may have used any of our builds. Put on one zero, their energies agreed within 0.13 meV per atom in nine of ten, but about one magnetic run in fifty ended in another state."}, "notes": ["The moments are spins alone, and a site's is that within a sphere whose radius is about 0.4 of its atom's shortest bond."], "caution": "Some of these results are doubtful; see the notes after them.", "structure": {"cell": {"a": 4.476, "c": 8.535}, "sites": [["Zn", "4d", 0, 0.5, 0.25], ["Mn", "2a", 0, 0, 0], ["P", "2b", 0, 0, 0.5], ["N", "8i", 0.2177, 0.2177, 0.3933]], "relaxed_in": "r²SCAN", "starting_structure": "a calculated one from the Alexandria database"}, "values": {"magnetic_order": "antiferromagnetic", "kind_of_order_is_decided_in_this_method": true, "net_moment_μB_per_formula_unit": 0.0, "site_moments_μB": {"Mn": [3.31, -3.31]}, "list_of_orders": [{"order": "the ground state's order (spins opposed in all of the Mn–Mn pairs at 4.48 Å and half at 5.31 Å)", "energy_meV_per_magnetic_atom": -30}, {"order": "spins opposed in none of the Mn–Mn pairs at 4.48 Å and all at 5.31 Å", "energy_meV_per_magnetic_atom": -9.8}, {"order": "spins opposed in half of the Mn–Mn pairs at 4.48 Å and half at 5.31 Å", "energy_meV_per_magnetic_atom": -3.9}, {"order": "parallel spins", "energy_meV_per_magnetic_atom": 0}]}, "ground_state": {"method": "r²SCAN", "program": "dft", "energy_above_hull_meV_per_atom": 52}, "notes_on_the_results": {"notes": ["By their coarse meshes of k-points, the list's energies can be several meV off.", "Spins are opposed in all of the Mn–Mn pairs at 4.48 Å and in half at 5.31 Å. The spins form alternating (110) layers, 3.2 Å apart.", "This is the lowest state found from four collinear starts. The list's distances and energies, per Mn, are from rougher runs with fewer k-points, on the structure relaxed from parallel spins. With the full k-points, and relaxed only where that promised a gain, this state lies 29 meV per Mn below parallel spins. Relaxing this order promised next to no gain, so its structure is the one to which the parallel start relaxed.", "Calculated moments can open a gap as narrow as this crystal's in one that is really a metal, as r²SCAN's do in TaSe₂, though a real gap may also be wider."]}}